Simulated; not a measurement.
{"formula": "AlBO3", "space_group": "R-3c", "property": "phonon spectrum", "method": {"name": "harmonic phonons by finite displacements in r²SCAN", "program": "The DFT code for the forces and phonopy 4.13 for the interpolation, with our own scripts for the force constants and sums", "known_error": "In our tests of r²SCAN on insulators without moments, the highest optical frequency at Γ, without any longitudinal shift, was typically 1.3% from the measured one (91 crystals) and the entropy at 298 K 1.2% (62), with nine in ten within about 6 and 4%, but one soft polar mode was 30% too low."}, "notes": ["The force constants are from frozen waves at 8 distinct wavevectors, on a superlattice that is at least 13 Å across.", "The LO–TO splitting is from Born charges and ε∞ found by perturbation theory with r²SCAN.", "The optical frequencies at Γ are without the shift of the longitudinal modes.", "The sums over the modes are given whether or not the crystal survives to each temperature, and leave out anharmonicity and thermal expansion.", "An instability between the calculated wavevectors could be missed, as could a weak one to a uniform strain.", "The Debye temperature is that of a Debye spectrum with the same mean frequency, and can lie far from the usual one, which rests on the sound waves.", "The dispersion's lines are in the reciprocal axes of the conventional cell, and run from Γ up to the wave that doubles the primitive cell. A point with * is interpolated, which is least sure for the lowest branches, and can make a real mode imaginary. At ζ = 0 the longitudinal modes have their shift for that direction.", "Wavevectors q are in the reciprocal axes of the conventional cell.", "The remaining notes are on the crystal's structure and ground state.", "The gap in r²SCAN is typically 20 to 30% too narrow, by our tests."], "structure": {"cell": {"a": 4.465, "c": 13.753}, "sites": [["Al", "6b", 0, 0, 0], ["B", "6a", 0, 0, 0.25], ["O", "18e", 0.3085, 0, 0.25]], "relaxed_in": "r²SCAN", "starting_structure": "a measured one from the Crystallography Open Database"}, "values": {"has_imaginary_modes": false, "highest_frequency_cm-1": 1452, "optical_frequencies_at_gamma_cm-1": [322, 322, 341, 341, 367, 404, 404, 447, 447, 450, 474, 474, 503, 503, 542, 693, 693, 702, 724, 724, 765, 936, 961, 1259, 1259, 1266, 1266], "highest_longitudinal_frequency_at_gamma_cm-1": 1452, "frequencies_at_zone_boundary_cm-1": {"q = (0, 0, 3/2)": [201, 201, 201, 201, 326, 326, 392, 392, 392, 392, 466, 466, 468, 468, 468, 468, 527, 527, 707, 707, 707, 707, 841, 841, 949, 949, 1262, 1262, 1262, 1262], "q = (1/2, 0, 1/2)": [248, 248, 284, 284, 350, 350, 375, 375, 403, 403, 420, 420, 468, 468, 480, 480, 496, 496, 660, 660, 719, 719, 745, 745, 957, 957, 1288, 1288, 1374, 1374], "q = (0, 1/2, 1)": [258, 268, 281, 294, 308, 339, 362, 370, 384, 388, 402, 456, 470, 471, 488, 495, 518, 548, 643, 659, 720, 725, 737, 752, 956, 963, 1262, 1308, 1334, 1384]}, "dispersion_cm-1": {"(ζ, 0, 0)": {"ζ = 0": [0, 0, 0, 322, 322, 341, 351, 367, 404, 405, 447, 447, 450, 474, 503, 503, 542, 623, 693, 693, 702, 724, 754, 765, 936, 961, 1259, 1266, 1266, 1452], "ζ = 3/4": [184, 201, 280, 314, 324, 326, 367, 371, 388, 410, 433, 441, 459, 468, 489, 506, 516, 517, 670, 688, 704, 715, 776, 786, 950, 957, 1262, 1291, 1323, 1336], "ζ = 3/2": [258, 268, 281, 294, 308, 339, 362, 370, 384, 388, 402, 456, 470, 471, 488, 495, 518, 548, 643, 659, 720, 725, 737, 752, 956, 963, 1262, 1308, 1334, 1384]}, "(ζ, ζ, 0)": {"ζ = 0": [0, 0, 0, 322, 322, 341, 351, 367, 404, 405, 447, 447, 450, 474, 503, 503, 542, 623, 693, 693, 702, 724, 754, 765, 936, 961, 1259, 1266, 1266, 1452], "ζ = 1/3*": [257, 275, 283, 290, 314, 343, 359, 375, 394, 413, 419, 428, 450, 455, 481, 496, 516, 518, 673, 683, 693, 704, 736, 739, 958, 960, 1295, 1305, 1358, 1372], "ζ = 1/2": [258, 268, 281, 294, 308, 339, 362, 370, 384, 388, 402, 456, 470, 471, 488, 495, 518, 548, 643, 659, 720, 725, 737, 752, 956, 963, 1262, 1308, 1334, 1384]}, "(0, 0, ζ)": {"ζ = 0": [0, 0, 0, 322, 322, 341, 341, 404, 404, 447, 447, 450, 465, 474, 474, 503, 525, 542, 693, 693, 724, 724, 765, 892, 936, 961, 1259, 1259, 1266, 1266], "ζ = 3/4*": [102, 102, 176, 281, 281, 358, 358, 414, 414, 424, 449, 449, 466, 477, 477, 480, 523, 538, 696, 696, 719, 719, 791, 878, 940, 958, 1259, 1259, 1265, 1265], "ζ = 3/2": [201, 201, 201, 201, 326, 326, 392, 392, 392, 392, 466, 466, 468, 468, 468, 468, 527, 527, 707, 707, 707, 707, 841, 841, 949, 949, 1262, 1262, 1262, 1262]}}, "density_of_states": {"bin_width_cm-1": 100, "percent_of_modes": [0, 2, 9, 18, 23, 7, 7, 13, 0, 7, 0, 0, 6, 7, 1]}, "mean_frequency_cm-1": 616, "mean_frequency_by_element_cm-1": {"Al": 406, "B": 921, "O": 584}, "debye_temperature_of_the_mean_frequency_K": 1182, "widest_gap_cm-1": 292, "branch_groups": [{"branches": 18, "range_cm-1": [0, 623], "kinetic_energy_percent": {"O": 59, "Al": 32}}, {"branches": 6, "range_cm-1": [643, 892], "kinetic_energy_percent": {"O": 72, "B": 23}}, {"branches": 2, "range_cm-1": [936, 963], "kinetic_energy_percent": {"O": 98}}, {"branches": 4, "range_cm-1": [1255, 1452], "kinetic_energy_percent": {"B": 73, "O": 26}}], "zero_point_energy_meV_per_atom": 114.5, "vibrational_free_energy_meV_per_atom": {"50 K": 115, "100 K": 114, "200 K": 112, "298 K": 105, "600 K": 56, "1000 K": -56}, "vibrational_entropy_J_per_K_mol_atoms": {"50 K": 0.1, "100 K": 0.8, "200 K": 4.5, "298 K": 9.1, "600 K": 21.2, "1000 K": 32.4}, "isochoric_heat_capacity_J_per_K_mol_atoms": {"50 K": 0.3, "100 K": 2.4, "200 K": 9.0, "298 K": 13.8, "600 K": 20.4, "1000 K": 23.0}, "isochoric_specific_heat_at_298_K_J_per_g_K": 0.803, "mean_on_site_force_constant_N_per_m": {"Al": 296, "B": 647, "O": 394}, "rms_displacement_along_one_axis_at_298_K_Å": {"Al": 0.055, "B": 0.058, "O": 0.059}, "rms_displacement_along_one_axis_at_0_K_Å": {"Al": 0.042, "B": 0.048, "O": 0.048}, "rms_displacement_by_axis_at_298_K_Å": {"Al": {"c": 0.056, "perpendicular to c": 0.054}, "B": {"c": 0.066, "perpendicular to c": 0.054}, "O": {"c": 0.066, "perpendicular to c": 0.055}}}, "ground_state": {"method": "r²SCAN", "program": "dft", "energy_above_hull_meV_per_atom": 2, "magnetic_order": "none"}, "notes_on_the_results": {"notes": ["The zone's boundary is listed only where a wave doubles the cell. The softest mode there has 59% of its kinetic energy on O, 28% on Al and 13% on B, and moves the atoms mostly perpendicular to c."]}, "run_times": {"this_property": ["r²SCAN single point, 30 runs: from 5 s (10 atoms, 128 k-points) to 18 s (20 atoms, 64 k-points) on 4 vCPUs (AMD EPYC), summing to 6.3 min.", "r²SCAN single point, 33 runs (40 atoms, 32 k-points): 7 to 13 s each on 16 vCPUs (AMD EPYC), summing to 5.3 min.", "r²SCAN DFPT permittivity and Born charges with their ground state (10 atoms, 100 k-points, further k-points of its own for the field's response): 4 s on 4 vCPUs (AMD EPYC 9R45).", "phonopy, phonon spectrum and thermal properties from given force constants (10 atoms): 5 s on 4 vCPUs (AMD EPYC).", "phonopy, phonon density of states from given force constants (10 atoms): 3 s on 4 vCPUs (AMD EPYC).", "phonopy, phonon dispersion from given force constants (10 atoms): 2 s on 4 vCPUs (AMD EPYC).", "Together these used 1.9 vCPU-hours."]}}